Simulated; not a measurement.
{"formula": "Cu4TiTe4", "space_group": "I-42m", "property": "surface energy and band edges", "of": {"face": "(1 0 1)", "terminations": ["half a plane of Cu, with Te at 0.63 Å beneath it as cut", "half a plane of Cu, with Te at 0.63 Å beneath it as cut"]}, "method": {"name": "r²SCAN on a slab, with HSE06 for the band edges that are marked so", "program": "dft", "known_error": "In our tests on ten faces, ionisation energies were on average 0.4 eV off in HSE06 and 0.8 in r²SCAN, and up to 1.1 and 1.7 too low (MgO), and seven faces' affinities 0.3 and 0.4 eV off on average, and up to 0.9 and 1.2; the surface energy is untested."}, "notes": ["The cut leaves half of one plane on each side, and a face that ends in a whole plane can have very different values.", "The slab's two sides end in the same planes, but their atoms may lie differently, so its energy and stress are their means, and any pair of numbers has one for each.", "The slab is bare and stoichiometric. A learned potential (PET-OMat) chose its cut and starting positions, from which r²SCAN relaxed it, with its middle held. A reconstruction may have been missed.", "The values leave out spin–orbit coupling.", "The remaining notes are on the crystal's structure and ground state.", "r²SCAN puts Cu's and Ag's filled d levels too high, so such a compound's gap is typically 0.6 to 1.1 eV too narrow, and can close."], "caution": "Some of these results are doubtful; see the notes after them.", "structure": {"cell": {"a": 5.959, "c": 12.052}, "sites": [["Cu", "4c", 0, 0.5, 0], ["Cu", "4e", 0, 0, 0.2367], ["Ti", "2a", 0, 0, 0], ["Te", "8i", 0.2426, 0.2426, 0.3745]], "relaxed_in": "r²SCAN", "starting_structure": "a calculated one, made by putting other elements into a structure from the Materials Project or the Crystallography Open Database and relaxing it with the learned potential PET-OMat", "slab": {"atoms": 72, "thickness_A": 21.4, "surface_cell": {"a": 7.35, "b": 11.18, "gamma": 103.0}}}, "values": {"mean_surface_energy_J_per_m2": 0.45, "ionisation_energy_eV": [4.77, 4.76], "electron_affinity_eV": [3.7, 3.69], "ionisation_energy_hse06_eV": [5.09, 5.08], "electron_affinity_hse06_eV": [3.53, 3.51], "mean_tensile_surface_stress_averaged_over_directions_N_per_m": -0.4, "outer_atoms_move_out_from_slab_middle_A": [{"Cu": -0.37}, {"Cu": -0.36}]}, "ground_state": {"method": "r²SCAN", "program": "dft", "energy_above_hull_meV_per_atom": 0, "magnetic_order": "none"}, "notes_on_the_results": {"notes": ["The cut breaks 10.0 Cu–Te (2.59 to 2.63 Å) bonds per nm², besides 2.5 Cu–Ti (2.98 Å) contacts, for the two new faces together.", "Another cut of this face gives 0.45 J/m².", "Another cut of this face, which the learned potential puts about as low or lower, wasn't calculated to the end or failed a check."]}, "run_times": {"this_property": ["The learned potential PET-OMat, first guess at the structure, which DFT may not use (9 atoms): 16 s on 4 vCPUs (Intel Xeon).", "The learned potential PET-OMat, screening and relaxations of candidate slabs, 3 runs (at most 128 atoms): from 33 s (1 face) to 6.0 min (12 faces) on 16 vCPUs (AMD EPYC), summing to 7.4 min.", "r²SCAN relaxation in a fixed cell, 3 runs (cell with vacuum): from 26 s (27 atoms, 9 k-points, 4 steps) to 6.9 min (54 atoms, 6 k-points, 5 steps) on 4 vCPUs (Intel Xeon), summing to 9.2 min.", "r²SCAN relaxation in a fixed cell, 5 runs (cell with vacuum): from 16 s (36 atoms, 9 k-points, 2 steps) to 1.7 min (72 atoms, 6 k-points, 4 steps) on 16 vCPUs, summing to 5.1 min.", "r²SCAN single point, 14 runs: from 5 s (9 atoms, 4×4×4 k-mesh) to 13 min (9 atoms, 1,040 k-points) on 4 vCPUs, summing to 28 min.", "r²SCAN single point, 9 runs (cell with vacuum): from 19 s (54 atoms, 3 k-points) to 2.5 min (36 atoms, 80 k-points) on 16 vCPUs (AMD EPYC), summing to 8.9 min.", "r²SCAN single point with band energies, 4 runs (cell with vacuum): from 33 s (36 atoms, 16 k-points, bands at 17 k-points) to 4.0 min (72 atoms, 6 k-points, bands at 17 k-points) on 16 vCPUs (AMD EPYC), summing to 10 min.", "r²SCAN single point with band energies, 2 runs (9 atoms, bands at 1 k-point): 9 s (75 k-points) and 13 s (32 k-points) on 4 vCPUs (Intel Xeon).", "HSE06 single point with band energies (9 atoms, 75 k-points, bands at 8 k-points): 34 s on 16 vCPUs (AMD EPYC).", "HSE06 single point, 4 runs (cell with vacuum): from 65 s (27 atoms, 9 k-points) to 3.7 min (54 atoms, 4 k-points) on 16 vCPUs (AMD EPYC), summing to 8.4 min.", "Together these used 13 vCPU-hours.", "These runs were for 5 cuts of its faces together."]}}